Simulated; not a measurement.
{"formula": "RbSb2Se4", "space_group": "P-1", "property": "orbital make-up of the electronic states", "method": {"name": "r²SCAN+rVV10, with Löwdin's projections of the states", "program": "our DFT code", "known_error": "In our tests on 61 crystals, our DFT code and VASP agreed within 0.05 eV on a centre and 1 point on a share nine times in ten, but another choice of orbitals often changes a share by 10 to 60% of itself, and typically moves a centre by 0.1 eV, or by 0.3 for an early metal's d and 0.7 for a metal's p."}, "notes": ["Our DFT code projects the states on free atoms' orbitals, made orthogonal by Löwdin's method, and our own script averages over energy, so counts and shares are approximate.", "A shell's centre is the mean energy of the middle 80% of its filled states, over all its element's atoms, and its marks are the means around their 10% and 90% points. Its count includes its share of the bonds, so a formally empty shell has one too.", "Energies are from the valence-band top, and states are counted down to −17 eV. A shell may have gaps between its marks, so its centre is a mean and needn't be a level. Weight in a distant band can pull a mark far out, and the centre too.", "The shares of the highest filled and the lowest empty state are means over any states that are degenerate with them. Those within 0.3 eV can differ, since a flatter band nearby can outweigh that state.", "The rest of the states lies in shells that aren't named, such as most elements' outer s, or in no orbital, as between the atoms. Most metals' empty p shells aren't projected on, so their neighbours' counts and shares take in part of that weight.", "These states are calculated without spin–orbit coupling, which would split Rb 4p, Sb 5p and Se 4p.", "The remaining notes are on the crystal's structure and ground state.", "The gap in r²SCAN+rVV10 is typically 20 to 30% too narrow, by our tests."], "structure": {"cell": {"a": 6.486, "b": 7.04, "c": 9.636, "alpha": 80.87, "beta": 85.76, "gamma": 74.5}, "sites": [["Rb", "2i", 0.1759, 0.183, 0.0618], ["Sb", "2i", 0.1595, 0.1858, 0.5436], ["Sb", "2i", 0.439, 0.5999, 0.6678], ["Se", "2i", 0.0871, 0.4881, 0.7148], ["Se", "2i", 0.2182, 0.8527, 0.3847], ["Se", "2i", 0.3232, 0.9335, 0.771], ["Se", "2i", 0.3926, 0.5944, 0.0847]], "relaxed_in": "r²SCAN+rVV10", "starting_structure": "a calculated one from the Materials Project"}, "values": {"filled_shells": {"Rb 4p": {"electrons_per_atom": 6.0, "centre_eV": -11.0, "lower_mark_eV": -11.1, "upper_mark_eV": -10.9}, "Sb 5s": {"electrons_per_atom": 1.8, "centre_eV": -8.62, "lower_mark_eV": -13.4, "upper_mark_eV": -1.9}, "Sb 5p": {"electrons_per_atom": 2.6, "centre_eV": null, "lower_mark_eV": null, "upper_mark_eV": -1.6}, "Se 4p": {"electrons_per_atom": 4.5, "centre_eV": -2.49, "lower_mark_eV": -5.7, "upper_mark_eV": -0.7}}, "shares_within_0.3_eV_of_the_valence_band_top_percent": {"Se 4p": 79, "Sb 5s": 10, "Sb 5p": 8, "the rest": 3}, "shares_within_0.3_eV_of_the_conduction_band_bottom_percent": {"Se 4p": 47, "Sb 5p": 35, "Sb 5s": 5, "the rest": 12}, "shares_of_the_highest_filled_state_percent": {"Se 4p": 80, "Sb 5s": 11, "Sb 5p": 7, "the rest": 3}, "shares_of_the_lowest_empty_state_percent": {"Se 4p": 45, "Sb 5p": 39, "Sb 5s": 7, "the rest": 10}}, "ground_state": {"method": "r²SCAN+rVV10", "program": "our DFT code", "energy_above_hull_meV_per_atom": 0, "magnetic_order": "none"}, "notes_on_the_results": {"notes": ["Part of Sb 5p lies far down, among the s bands, which pull its lower mark down to −10.8 eV, and can pull its centre too, which comes out at −3.99 eV, so neither is given as a value.", "The highest energy at which Rb 4p holds most of the states is −10.87 eV, and the next band begins 1.30 eV above that."]}, "run_times": {"this_property": ["Our DFT code, r²SCAN+rVV10 single point with density of states (14 atoms, 48 k-points, 486-point k-mesh for the density of states): 2.7 min on 16 vCPUs (Intel Xeon)."]}}